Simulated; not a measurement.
{"formula": "Nb4GaAlC2", "space_group": "P-6m2", "property": "plasma frequency and Fermi velocity", "method": {"name": "r²SCAN", "program": "The DFT code and BoltzTraP2 26.3.1", "known_error": "In our tests on 28 metals, its plasma frequencies missed the measured ones by 13% in the median and were mostly too high, most of all in the magnets Fe and FeSn, at 1.7 and 2.6 times the measured."}, "notes": ["BoltzTraP2 interpolated the bands from 144 irreducible k-points. The sums over the Fermi surface are at 300 K, without spin–orbit coupling. The plasma frequency is Drude's, unscreened. All electrons are taken to have one mean free path λ, which isn't calculated. Correlations that make electrons heavier are left out."], "values": {"plasma_frequency_eV": 4.58, "rms_fermi_velocity_1e5_m_per_s": 5.25, "resistivity_times_mean_free_path_1e-16_ohm_m2": 13.6, "lowest_plasma_frequency_eV": 2.41, "highest_plasma_frequency_eV": 5.34, "resistivity_times_mean_free_path_along_best_axis_1e-16_ohm_m2": 10.2, "resistivity_times_mean_free_path_along_worst_axis_1e-16_ohm_m2": 39.4}, "structure": {"cell": {"a": 3.117, "c": 13.781}, "sites": [["Nb", "2g", 0, 0, 0.3377], ["Nb", "2h", "1/3", "2/3", 0.158], ["Ga", "1a", 0, 0, 0], ["Al", "1d", "1/3", "2/3", 0.5], ["C", "2i", "2/3", "1/3", 0.2478]], "relaxed_in": "r²SCAN", "starting_structure": "a calculated one, made by putting other elements into a structure from the Materials Project or the Crystallography Open Database and relaxing it with the learned potential PET-OMat"}, "ground_state": {"method": "r²SCAN", "program": "dft", "energy_above_hull_meV_per_atom": 4, "magnetic_order": "none"}, "notes_on_the_results": {"notes": ["The plasma frequency is 5.34 eV in the ab plane and 2.41 along c, with a root mean square of 4.58. On their own k-mesh, these sums have 0.42 states per eV and atom at the Fermi level.", "The resistivity times λ is 10.2 × 10⁻¹⁶ Ω m² in the ab plane and 39.4 along c, with a harmonic mean of 13.6."]}, "run_times": {"this_property": ["r²SCAN single point with band energies, 2 runs (8 atoms, 507 k-points): 15 s (bands at 81 k-points) and 19 s (bands at 144 k-points) on 4 vCPUs (AMD EPYC).", "r²SCAN single point with band energies (8 atoms, 507 k-points, bands at 320 k-points): 15 s on 16 vCPUs (AMD EPYC).", "BoltzTraP2, band interpolation and Boltzmann transport, 2 runs (8 atoms, 5 bands): 7 s (144 irreducible k-points) and 8 s (81 irreducible k-points) on 4 vCPUs (AMD EPYC).", "Together these used 7.3 vCPU-minutes."]}}